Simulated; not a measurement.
{"formula": "Li2MgCoCl6", "space_group": "R3", "property": "refractive index and optical absorption", "method": {"name": "r²SCAN+U by independent particles, moved to HSE06's gap, without excitons, local fields, phonons or spin–orbit coupling", "program": "dft", "known_error": "We have no test on magnets, and in our tests on 54 other crystals with direct gaps over 1.2 eV, it missed the refractive index measured below the gap by 3% on average."}, "notes": ["In a magnet one shift for all transitions is crude, and those within an ion's own shell, which colour many such crystals, are missing.", "The onsets share the error of HSE06's gap. In our tests on 44 magnetic insulators of 3d metals, HSE06 missed the measured gap, mostly an edge of absorption, by 0.7 eV on average, and was usually too wide.", "The remaining notes are on the crystal's structure and ground state.", "In our tests on five chlorides and bromides, the gap in r²SCAN with a U was up to 1.5 eV too narrow.", "r²SCAN+U can choose the wrong magnetic order, or give one to a crystal that really has none."], "caution": "The crystal's structure or ground state is in some doubt; see the notes after the results.", "structure": {"cell": {"a": 6.279, "c": 17.099}, "sites": [["Li", "3a", 0, 0, 0], ["Li", "3a", 0, 0, 0.5002], ["Mg", "3a", 0, 0, 0.1941], ["Co", "3a", 0, 0, 0.6942], ["Cl", "9b", 0.0235, 0.3436, 0.7673], ["Cl", "9b", 0.0262, 0.6766, 0.2691]], "relaxed_in": "r²SCAN+U (U = 2.3 eV on Co)", "starting_structure": "a calculated one from the Alexandria database"}, "values": {"refractive_index_at_long_wavelengths": 1.76, "electronic_permittivity": 3.11, "refractive_index_at_589_nm": 1.79, "birefringence_at_long_wavelengths": 0.002, "birefringence_at_589_nm": 0.004, "abbe_number": 43, "onset_of_direct_absorption_at_1_per_μm_eV": 4.52, "onset_above_band_gap_eV": 0.11, "onset_of_direct_absorption_at_10_per_μm_eV": 5.44, "direct_absorption_at_589_nm_per_μm": 0, "efficiency_of_an_ideal_solar_cell_0.5_μm_thick_by_direct_absorption_percent": 0.0}, "ground_state": {"method": "r²SCAN+U", "program": "dft", "energy_above_hull_meV_per_atom": 35, "magnetic_order": "antiferromagnetic", "kind_of_order_is_decided_in_this_method": false}, "notes_on_the_results": {"notes": ["Every transition is moved up by 1.07 eV, which makes the least direct gap 4.45 eV, as in HSE06. The band gap in HSE06 is 4.42 eV, and without phonons nothing is absorbed between the two.", "The transition across r²SCAN+U's least direct gap is forbidden or nearly so: its Kane energy 2|p|²/m is under 0.01 eV. No transition at that point up to 3.0 eV higher has a mean Kane energy of 1 eV.", "The polarisations' onsets lie close together: their spread, from where one reaches 1 per μm to where all do, is 0.05 eV.", "Up to 11 eV, the mean ε₂, smoothed by 0.1 eV, has a peak of 0.87 at 5.8 eV.", "The remaining notes are on the crystal's structure and ground state.", "The magnetic order is undecided, since the lowest states are too close to rank with confidence."]}, "run_times": {"this_property": ["HSE06 single point with band energies (20 atoms, 16 k-points, bands at 3 k-points, spin-polarised): 34 s on 16 vCPUs (AMD EPYC).", "r²SCAN+U single point with independent-particle optics (20 atoms, 108 k-points, 161 bands, k·p interpolation between the k-points, spin-polarised): 31 s on 16 vCPUs (AMD EPYC).", "r²SCAN+U single point with independent-particle optics (20 atoms, 108 k-points, 1 k-point for the optics, 46 empty bands, spin-polarised): 44 s on 16 vCPUs (Intel Xeon).", "Together these used 29 vCPU-minutes."]}}